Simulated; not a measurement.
{"film": "amorphous InGaZnO₄ (cooled at 3 K/ps)", "defect": "one added H", "method": "Plane-wave PAW DFT in VASP 6.6.1, with the potentials In_d, Ga_d_GW, Zn, O and H, at 450 eV, in a periodic amorphous cell of about 72 metal atoms, made self-consistent at the one k-point (¼, ¼, ¼). Each run begins with a rough one in PBEsol, which in a charged cell gives a BRMIX warning, as it starts from neutral atoms. Every run is a single point at a structure that r²SCAN relaxed in our DFT code, in a cell that a learned potential had quenched. A defect's structure is a minimum from a search about one site. It needn't be the lowest there, nor its charge the stable one. The cell has one defect for about 100 O, and a uniform background cancels any charge. Its O are matched to the perfect film's by the least movement, which also names any vacant site, and a distance from the defect is from the nearest of that site and its H. r²SCAN and LAK are meta-GGAs, and HSE06 is a screened hybrid. A hyperfine coupling, as ESR or ENDOR sees it, is between the cell's one unpaired electron and a nucleus, with the atoms at rest, scalar relativity and no spin–orbit coupling. It has an isotropic (Fermi contact) part and a dipolar one, and its principal values include both. The core's polarisation is included for O, and left out for the metals. The nuclear g-factors are 5.586 for ¹H, −0.758 for ¹⁷O, 1.231 for ¹¹⁵In, 1.344 for ⁶⁹Ga and 0.350 for ⁶⁷Zn, from PySCF's table. An atom's spin is that within its own sphere, so the atoms' spins add up to less than one, and H's small sphere holds only about 37% of a neutral H atom's. The spread is the share of the atoms over which the spin lies, by the participation ratio of their spins' sizes. The pattern's standard deviation is that in field of all the ESR lines together, resolved splittings included, from the couplings of all the cell's In, Ga and H, taken as those isotopes, over all directions, at a g of 2 and in a much greater field. It isn't one line's width, and where one nucleus gives most of it, ESR may see separate lines. In, Ga and Zn count as bonded to O within 2.65, 2.35 and 2.5 Å, and to H within 2.45, 2.2 and 2.25, and H to O within 1.3.", "film's_making": "The film is modelled by 8 cubic, periodic and stoichiometric cells of 168 atoms, with no surface and no hydrogen of their own. A learned potential cooled each from a melt, at 3 K/ps from 1,900 to 700 K, at no pressure. r²SCAN relaxed the cells to zero pressure, though a cube keeps a shear stress of about 1 GPa, and aged them: it put a vacancy (neutral, and +2) or a proton at each O, or a hydride beside each metal atom, relaxed, undid that and relaxed again, and kept any form that was over 0.04 eV lower with no O–O or metal–metal bond. A wider search can still find lower ones. A sputtered or ALD film isn't made so, and its structure may differ.", "known_errors": "Such a form is almost never the stable one, and many sites have none. In eight small radicals in r²SCAN, each element's largest principal values were on average within 3% of those of PySCF with all electrons. In another, whose spin lies in a p orbital of O, r²SCAN's isotropic part there was 50% too large, and HSE06's 4%. At a Zn with spin in its d shell, the core's term that is left out can exceed the isotropic coupling. In six defects' cells in r²SCAN, four k-points moved the largest isotropic coupling by at most 3%, though in three the gap closed, so a larger cell, which wasn't tried, might not hold the electron so. LAK's and HSE06's values are at r²SCAN's structure, and would differ at their own. No second code has repeated a film.", "lab_check": "Against the largest principal values at ten nuclei, of interstitial Zn in ZnSe, H in CaF₂, muonium in MgO and the radicals ZnH, GaO and InO, HSE06's median miss was 5%, with eight within 30%, which passes our bars of 15% and three quarters. r²SCAN's was 5%, and LAK's 6%. But the only Ga and In among them, in GaO and InO, were 46 and 68% too small in HSE06, 30 and 44% in r²SCAN, and 10 and 12% in LAK. We found no measured coupling of a vacancy, or in a film.", "series": "Hyperfine couplings: added H atoms in amorphous InGaZnO₄ (cooled at 3 K/ps)", "cell": {"name": "cell 7, site 105", "atoms_with_no_defect": "In24 Ga24 Zn24 O96", "side_Å": 12.9, "film's_density_g/cm³": 5.88}, "charge": "0", "hydrogen_is": "H on metal", "about_this_form": ["This form is a minimum in r²SCAN, but not in HSE06. Relaxing it in HSE06 in our DFT code led to another structure, with a move of 2.3 Å and a formation energy about 2.0 eV lower, whose highest electron lies in the conduction band. All values here, HSE06's included, are at r²SCAN's structure."], "electrons": "one fewer than O²⁻, OH⁻, H⁻ and H₂ need, as with a neutral H atom or a hole on O", "energy_over_the_mean_of_the_two_neighbouring_charges'_forms_(at_−1,_the_one_that_was_searched_as_H⁻_on_metal)_in_HSE06_in_dft,_which_is_positive_if_this_form_is_never_the_stable_one_eV": 2.33, "spin's_spread": {"r²SCAN": 0.036, "LAK": 0.037, "HSE06": 0.032}, "atom_with_the_most_spin_in_its_sphere": {"r²SCAN": "H 168", "LAK": "H 168", "HSE06": "H 168"}, "nuclei,_which_are_any_H_and_the_atoms_with_the_most_spin_or_contact_density": [{"nucleus": "¹H of atom 168", "neighbours_(and_how_many_O_each_metal_has)": "Zn at 1.77 Å (4 O), Ga at 2.09 Å (4 O); nearest O at 2.22 and 2.26 Å", "spin_in_s,_p_and_d": {"r²SCAN": "0.249 0.001 0.000", "LAK": "0.250 0.001 0.000", "HSE06": "0.271 0.000 0.000"}, "isotropic_coupling_MHz": {"HSE06": 1036}, "principal_values_MHz": {"HSE06": [1034, 1036, 1040]}}, {"nucleus": "¹⁷O of atom 87", "neighbours_(and_how_many_O_each_metal_has)": "Ga at 1.95 Å (4 O), Zn at 1.98 Å (4 O), Ga at 2.06 Å (5 O), Zn at 2.11 Å (4 O); H at 2.26 Å", "from_the_defect_Å": 2.26, "in_the_perfect_film": "Ga at 1.91 Å (4 O), Zn at 1.95 Å (4 O), Ga at 2.10 Å (5 O), Zn at 2.14 Å (4 O)", "moved_from_there_Å": 0.12, "spin_in_s,_p_and_d": {"r²SCAN": "0.006 0.128 0.000", "LAK": "0.006 0.138 0.000", "HSE06": "0.007 0.129 0.000"}, "isotropic_coupling_MHz": {"HSE06": -46}, "principal_values_MHz": {"HSE06": [-21, -21, -96]}}, {"nucleus": "¹⁷O of atom 113", "neighbours_(and_how_many_O_each_metal_has)": "Ga at 1.88 Å (4 O), Ga at 1.89 Å (4 O), In at 2.17 Å (5 O); H at 2.22 Å", "from_the_defect_Å": 2.22, "in_the_perfect_film": "Ga at 1.86 Å (4 O), Ga at 1.87 Å (4 O), In at 2.20 Å (5 O)", "moved_from_there_Å": 0.09, "spin_in_s,_p_and_d": {"r²SCAN": "0.004 0.068 0.000", "LAK": "0.005 0.071 0.000", "HSE06": "0.005 0.069 0.000"}, "isotropic_coupling_MHz": {"HSE06": -36.1}, "principal_values_MHz": {"HSE06": [-22.1, -22.3, -63.8]}}, {"nucleus": "⁶⁷Zn of atom 53", "neighbours": "O at 1.98, 1.99, 2.02 and 2.09 Å; H at 1.77 Å; nearest metal In at 2.97 Å", "from_the_defect_Å": 1.77, "in_the_perfect_film": "O at 1.95, 2.00, 2.00 and 2.02 Å; nearest metal In at 2.94 Å", "moved_from_there_Å": 0.06, "spin_in_s,_p_and_d": {"r²SCAN": "-0.009 0.000 0.061", "LAK": "-0.009 -0.002 0.065", "HSE06": "-0.007 0.003 0.051"}, "isotropic_coupling_MHz": {"HSE06": -33.8}, "principal_values_MHz": {"HSE06": [-18.4, -39.7, -43.3]}}, {"nucleus": "⁶⁹Ga of atom 42", "neighbours": "O at 1.83, 1.88, 1.88 and 1.88 Å; nearest metal In at 3.18 Å", "from_the_defect_Å": 2.4, "in_the_perfect_film": "O at 1.82, 1.87, 1.88 and 1.88 Å; nearest metal In at 3.15 Å", "moved_from_there_Å": 0.03, "spin_in_s,_p_and_d": {"r²SCAN": "-0.002 -0.005 0.000", "LAK": "-0.003 -0.005 -0.001", "HSE06": "-0.003 -0.005 0.000"}, "isotropic_coupling_MHz": {"HSE06": -44.6}, "principal_values_MHz": {"HSE06": [-43.3, -44.4, -46.1]}}, {"nucleus": "⁶⁹Ga of atom 38", "neighbours": "O at 1.79, 1.84, 1.89 and 1.95 Å; H at 2.09 Å; nearest metal Ga at 2.90 Å", "from_the_defect_Å": 2.09, "in_the_perfect_film": "O at 1.79, 1.84, 1.86 and 1.91 Å; nearest metal Ga at 2.88 Å", "moved_from_there_Å": 0.03, "spin_in_s,_p_and_d": {"r²SCAN": "-0.006 -0.006 0.006", "LAK": "-0.006 -0.007 0.005", "HSE06": "-0.006 -0.007 0.006"}, "isotropic_coupling_MHz": {"HSE06": -114}, "principal_values_MHz": {"HSE06": [-109, -116, -117]}}, {"nucleus": "⁶⁹Ga of atom 40", "neighbours": "O at 1.80, 1.82, 1.84 and 1.93 Å; nearest metal In at 2.98 Å", "from_the_defect_Å": 2.61, "in_the_perfect_film": "O at 1.80, 1.83, 1.83 and 1.92 Å; nearest metal In at 2.99 Å", "moved_from_there_Å": 0.03, "spin_in_s,_p_and_d": {"r²SCAN": "-0.001 -0.002 0.000", "LAK": "-0.001 -0.003 0.000", "HSE06": "-0.001 -0.002 0.000"}, "isotropic_coupling_MHz": {"HSE06": -22.8}, "principal_values_MHz": {"HSE06": [-22.1, -22.8, -23.5]}}], "ESR_pattern's_standard_deviation_mT": {"whole": {"r²SCAN": 18.0, "LAK": 17.9, "HSE06": 19.2}, "without_the_nucleus_that_adds_most": {"r²SCAN": 5.0, "LAK": 4.9, "HSE06": 5.2}}, "run_times": ["r²SCAN single point with spin, and hyperfine couplings, in VASP (169 atoms): 2,836 s on 16 vCPUs (AMD EPYC).", "LAK single point with spin, and hyperfine couplings, in VASP (169 atoms): 2,954 s on 16 vCPUs (AMD EPYC).", "HSE06 single point with spin, and hyperfine couplings, in VASP (169 atoms): 4,544 s on 32 vCPUs (AMD EPYC)."]}